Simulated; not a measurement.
{"formula": "CsAgTiO3", "space_group": "C2/c", "property": "electric field gradients and quadrupole couplings", "method": {"name": "r²SCAN", "program": "dft", "known_error": "In our tests on 74 crystals, 83 quadrupole couplings of various elements lay typically 10% from the measured ones, and within 25% four times in five, though small ones can be far off."}, "notes": ["The gradients are for atoms at rest. Vzz is the tensor's principal value of largest size. A coupling is the size of eQVzz/h, for the isotope's tabulated quadrupole moment Q (Stone, IAEA, INDC(NDS)-0833, 2021). A site's number counts its element's sites in the structure's order.", "The remaining notes are on the crystal's structure and ground state.", "r²SCAN puts Cu's and Ag's filled d levels too high, so such a compound's gap is typically 0.8 to 1.5 eV too narrow, and can close."], "structure": {"cell": {"a": 6.471, "b": 12.685, "c": 5.616, "beta": 100.86}, "sites": [["Cs", "4e", 0, 0.2547, 0.25], ["Ag", "4e", 0, 0.5322, 0.25], ["Ti", "4e", 0, 0.9527, 0.25], ["O", "4e", 0, 0.817, 0.25], ["O", "8f", 0.1901, 0.0182, 0.0694]], "relaxed_in": "r²SCAN", "starting_structure": "a calculated one, made by putting other elements into a structure from the Materials Project or the Crystallography Open Database and relaxing it with the learned potential PET-OMat"}, "values": {"sites": {"Cs": {"Vzz_1e21_V_per_m2": -13.2, "asymmetry": 0.07, "isotope": "133Cs", "quadrupole_coupling_size_MHz": 1.09, "highest_NQR_line_MHz": 0.234}, "Ag": {"Vzz_1e21_V_per_m2": -20.8, "asymmetry": 0.32}, "Ti": {"Vzz_1e21_V_per_m2": 3.14, "asymmetry": 0.46, "Vzz_axis": "at 90° to its shortest bond (to O)", "isotope": "49Ti", "quadrupole_coupling_size_MHz": 18.8, "highest_NQR_line_MHz": 3.93}, "O1": {"Vzz_1e21_V_per_m2": 1.06, "asymmetry": 0.06, "isotope": "17O", "quadrupole_coupling_size_MHz": 0.654, "highest_NQR_line_MHz": 0.196}, "O2": {"Vzz_1e21_V_per_m2": 5.02, "asymmetry": 0.46, "isotope": "17O", "quadrupole_coupling_size_MHz": 3.11, "highest_NQR_line_MHz": 0.898}}}, "ground_state": {"method": "r²SCAN", "program": "dft", "energy_above_hull_meV_per_atom": 44, "magnetic_order": "none"}, "run_times": {"this_property": ["r²SCAN single point with electric field gradients (12 atoms, 192 k-points): 31 s on 4 vCPUs (Intel Xeon)."]}}